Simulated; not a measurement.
{"formula": "ScZr2AgN", "space_group": "P4/mmm", "property": "electric field gradients and quadrupole couplings", "method": {"name": "r²SCAN", "program": "dft", "known_error": "In our tests on 74 crystals, 83 quadrupole couplings of various elements lay typically 10% from the measured ones, and within 25% four times in five, though small ones can be far off."}, "notes": ["The gradients are for atoms at rest. Vzz is the tensor's principal value of largest size. A coupling is the size of eQVzz/h, for the isotope's tabulated quadrupole moment Q (Stone, IAEA, INDC(NDS)-0833, 2021)."], "caution": "Some of these results are doubtful; see the notes after them.", "structure": {"cell": {"a": 4.464, "c": 4.407}, "sites": [["Sc", "1a", 0, 0, 0], ["Zr", "2e", 0, 0.5, 0.5], ["Ag", "1c", 0.5, 0.5, 0], ["N", "1b", 0, 0, 0.5]], "relaxed_in": "r²SCAN", "starting_structure": "a calculated one from the Alexandria database"}, "values": {"sites": {"Sc": {"Vzz_1e21_V_per_m2": -6.09, "asymmetry": 0.0, "Vzz_axis": "along c (towards a neighbouring N)", "isotope": "45Sc", "quadrupole_coupling_size_MHz": 32.4, "highest_NQR_line_MHz": 6.94}, "Zr": {"Vzz_1e21_V_per_m2": -15.0, "asymmetry": 0.25, "isotope": "91Zr", "quadrupole_coupling_size_MHz": 63.6, "highest_NQR_line_MHz": 18.9}, "Ag": {"Vzz_1e21_V_per_m2": -1.6, "asymmetry": 0.0}, "N": {"Vzz_1e21_V_per_m2": 0.6, "asymmetry": 0.0, "isotope": "14N", "quadrupole_coupling_size_MHz": 0.297, "highest_NQR_line_MHz": 0.222}}}, "ground_state": {"method": "r²SCAN", "program": "dft", "energy_above_hull_meV_per_atom": 49, "magnetic_order": "none"}, "notes_on_the_results": {"notes": ["At Zr, Ag and N, a coarser mesh of k-points may change the gradient by up to a quarter, or by 0.04 × 10²¹ V/m² where it is small."]}, "run_times": {"this_property": ["r²SCAN single point with electric field gradients, 2 runs (5 atoms): 15 s (1,960 k-points) and 29 s (4,212 k-points) on 4 vCPUs (AMD EPYC)."]}}